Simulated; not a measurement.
{"formula": "C14H17ClN2", "space_group": "P-1", "property": "Bader charges", "method": {"name": "r²SCAN+rVV10, with Bader's analysis of the density", "program": "our DFT code", "known_error": "In our tests on over 100 crystals, our DFT code's and VASP's mean charges of an element differed by 0.01 e in the median, and by about 0.3 e at most, in perchlorates, where our DFT code's match a calculation with all the electrons."}, "notes": ["Sites are numbered by element in the order of the structure's list, and are given only where an element's atoms differ by 0.05 e or more.", "A Bader charge is not an oxidation state: in a salt it's usually smaller, and in an alloy it also counts how the atoms share the space.", "Our own script averages the atoms' charges, and gives any maximum of the density on a bond between two like atoms of a non-metal or metalloid to those atoms.", "The remaining notes are on the crystal's structure and ground state.", "In a crystal of molecules, the gap in r²SCAN+rVV10 was typically 35 to 45% narrower than by G₀W₀ in our tests."], "values": {"mean_charges_e": {"C": 0.01, "H": 0.13, "N": -0.76, "Cl": -0.76}, "charges_of_unlike_sites_e": {"C1": -0.06, "C2": 0.32, "C3": -0.03, "C4": -0.03, "C5": -0.06, "C6": -0.05, "C7": -0.05, "C8": -0.05, "C9": -0.03, "C10": -0.04, "C11": -0.04, "C12": 0.32, "C13": -0.05, "C14": -0.04, "H1": 0.48, "H2": 0.06, "H3": 0.05, "H4": 0.04, "H5": 0.05, "H6": 0.06, "H7": 0.05, "H8": 0.49, "H9": 0.08, "H10": 0.06, "H11": 0.04, "H12": 0.5, "H13": 0.05, "H14": 0.03, "H15": 0.06, "H16": 0.03, "H17": 0.06, "N1": -0.84, "N2": -0.68}, "mean_basin_volumes_Å3": {"C": 10.6, "H": 5.7, "N": 11.4, "Cl": 33.7}}, "structure": {"cell": {"a": 5.611, "b": 9.736, "c": 11.636, "alpha": 77.73, "beta": 78.07, "gamma": 83.34}, "sites": [["C", "2i", 0.0386, 0.3478, 0.3783], ["C", "2i", 0.0496, 0.1483, 0.1024], ["C", "2i", 0.0522, 0.2156, 0.3479], ["C", "2i", 0.0597, 0.1762, 0.9694], ["C", "2i", 0.0781, 0.2225, 0.7224], ["C", "2i", 0.1419, 0.8699, 0.6041], ["C", "2i", 0.1325, 0.7359, 0.2028], ["C", "2i", 0.1409, 0.7588, 0.0797], ["C", "2i", 0.1669, 0.6054, 0.5467], ["C", "2i", 0.2707, 0.1354, 0.8936], ["C", "2i", 0.2797, 0.1586, 0.7711], ["C", "2i", 0.2689, 0.17, 0.2602], ["C", "2i", 0.3458, 0.8235, 0.5278], ["C", "2i", 0.359, 0.6908, 0.4992], ["H", "2i", 0.0367, 0.4029, 0.1367], ["H", "2i", 0.0782, 0.0351, 0.1363], ["H", "2i", 0.0843, 0.2403, 0.6265], ["H", "2i", 0.1307, 0.8151, 0.852], ["H", "2i", 0.1313, 0.9734, 0.6266], ["H", "2i", 0.1902, 0.4144, 0.3423], ["H", "2i", 0.1774, 0.5019, 0.5251], ["H", "2i", 0.2411, 0.3953, 0.008], ["H", "2i", 0.2908, 0.6847, 0.2389], ["H", "2i", 0.3054, 0.7267, 0.0211], ["H", "2i", 0.2989, 0.0553, 0.2764], ["H", "2i", 0.3475, 0.4076, 0.1283], ["H", "2i", 0.4289, 0.0864, 0.9309], ["H", "2i", 0.4455, 0.1278, 0.7131], ["H", "2i", 0.4336, 0.2136, 0.2692], ["H", "2i", 0.4965, 0.8902, 0.4912], ["H", "2i", 0.5165, 0.6544, 0.439], ["N", "2i", 0.2115, 0.3634, 0.1011], ["N", "2i", 0.2486, 0.2116, 0.1325], ["Cl", "2i", 0.3485, 0.5209, 0.8362]], "relaxed_in": "r²SCAN+rVV10", "starting_structure": "a measured one from the Crystallography Open Database"}, "ground_state": {"method": "r²SCAN+rVV10", "program": "our DFT code", "energy_above_hull_meV_per_atom": 177, "magnetic_order": "none"}, "run_times": {"this_property": ["Our DFT code, r²SCAN+rVV10 single point with Bader charges (68 atoms, 72 k-points): 31 s on 16 vCPUs (AMD EPYC)."]}}